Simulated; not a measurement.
{"formula": "CaZr4(PO4)6", "space_group": "R-3", "property": "vacancy", "of": {"defect": "Ca vacancy", "charge": 0}, "method": {"name": "r²SCAN supercell, relaxed in a fixed cell", "program": "dft", "known_error": "In 25 pure metals the vacancy's energy was 0.3 eV from the measured one on average and up to 1.1 eV off, and five vacancies other than O's in compounds with a gap were 0.2 to 1.1 eV too low; no alloy or metallic compound was checked, and of magnetic compounds only two oxides, whose O vacancies were 0.3 and 0.9 eV too high."}, "notes": ["It is in a supercell of 140 atoms that repeats every 12.7 Å.", "In the compound the chemical potential of Ca is at most its element's, and wherever it is lower, the vacancy costs less by as much.", "Only the neutral defect was calculated, though in a crystal with a gap a charged one may cost less.", "The remaining notes are on the crystal's structure and ground state.", "The gap in r²SCAN is typically 20 to 30% too narrow, by our tests."], "caution": "Some of these results are doubtful; see the notes after them.", "values": {"formation_energy_with_its_atom_put_in_its_element_eV": 10.76, "the_same_with_no_atom_moved_eV": 11.41, "element_as": "fcc Ca (space group Fm-3m)", "change_of_net_moment_muB": 2.0}, "structure": {"cell": {"a": 8.857, "c": 22.641}, "sites": [["Ca", "3a", 0, 0, 0], ["Zr", "6c", 0, 0, 0.1485], ["Zr", "6c", 0, 0, 0.3613], ["P", "18f", 0.0109, 0.293, 0.7469], ["O", "18f", 0.0086, 0.1964, 0.8036], ["O", "18f", 0.0131, 0.8302, 0.917], ["O", "18f", 0.0406, 0.2132, 0.4096], ["O", "18f", 0.042, 0.2088, 0.6932]], "relaxed_in": "r²SCAN", "starting_structure": "a calculated one from the Materials Project"}, "ground_state": {"method": "r²SCAN", "program": "dft", "energy_above_hull_meV_per_atom": 0, "magnetic_order": "none"}, "notes_on_the_results": {"notes": ["Relaxing moves the nearest atoms: 6 O by 0.17 Å outwards.", "The crystal's gap in r²SCAN is 4.98 eV, and the vacancy leaves 2.0 holes in the valence band or near it. Electrons or holes crowd the band of so small a cell, and an estimate of that, 0.03 eV, has been taken off the energy.", "Many real oxides, nitrides and halides trap a hole on one or two anions beside a cation's vacancy, and a functional without exact exchange tends to spread it. So such a vacancy's empty levels may lie much deeper in the gap, and nothing here shows that it is a shallow acceptor.", "A learned potential (PET-OMat) gave DFT its first guess, and found no other low minimum by pushing the atoms around this vacancy. A further starting structure for DFT had a new bond between two of the vacancy's anions. That gave no clearly lower form."]}, "run_times": {"this_property": ["The learned potential PET-OMat, relaxations of a supercell with a vacancy (139 atoms, 1 defect position): 4.5 min on 16 vCPUs (AMD EPYC).", "r²SCAN relaxation in a fixed cell, 5 runs (4 k-points): from 33 s (139 atoms, 6 steps) to 1.8 min (139 atoms, spin-polarised, 5 steps) on 16 vCPUs (AMD EPYC), summing to 4.9 min.", "r²SCAN single point, 11 runs: from 11 s (35 atoms, 108 k-points) to 91 s (139 atoms, 4 k-points, spin-polarised) on 16 vCPUs, summing to 11 min.", "r²SCAN single point (35 atoms, 16 k-points): 10 s on 4 vCPUs (AMD EPYC).", "Together these used 5.4 vCPU-hours.", "Its runs, timed or not, include those on the perfect crystal, but not any shared ones behind its element's energy."]}}